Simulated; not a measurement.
{"formula": "Sr2CdGe2OS6", "space_group": "P-42_1m", "property": "formation and cohesive energy", "units": {"formation energy": "eV per atom", "cohesive energy": "eV per atom"}, "notes": ["These energies are for 0 K, without zero-point motion, and without spin–orbit coupling unless their method names it.", "The starting structure is a measured one from the Crystallography Open Database, with 24 atoms in the primitive cell.", "A method without structure_from relaxed the crystal itself. Its time sums all of its runs on this crystal, with any search of magnetic orders. A method with structure_from starts from that ground state, whose runs its time leaves out, and so does one with relaxed_again_from, which then relaxes the crystal by its own method. Runs on elements and free atoms, which many crystals share, are mostly left out too. Machines differ, so like runs' times can differ severalfold. K-points are counted before symmetry."], "calculated": {"the local density approximation": [{"method": "LDA", "program": "our DFT code", "notes": ["Its PAW files were made for PBE, and in tests two programs' LDA formation energies typically differed by 0.01 eV per atom, and by 0.02 in oxides."], "values": {"formation energy": -1.305}, "vCPU_hours": 0.17, "longest_run": "Our DFT code, LDA single point (24 atoms, 16 k-points, spin-polarised): 24 s on 4 vCPUs (Intel Xeon)"}], "GGAs": [{"method": "BLYP", "program": "our DFT code", "values": {"formation energy": -1.274}, "vCPU_hours": 0.18, "longest_run": "Our DFT code, BLYP single point (24 atoms, 72 k-points): 30 s on 4 vCPUs (AMD EPYC)"}, {"method": "PBE", "program": "VASP 6.6.1", "values": {"formation energy": -1.228}}, {"method": "PBE", "program": "our DFT code", "values": {"formation energy": -1.234}, "vCPU_hours": 0.26, "longest_run": "Our DFT code, PBE single point (24 atoms, 16 k-points, spin-polarised): 69 s on 4 vCPUs (Intel Xeon)"}, {"method": "PBEsol", "program": "our DFT code", "values": {"formation energy": -1.254}, "vCPU_hours": 0.17, "longest_run": "Our DFT code, PBEsol single point (24 atoms, 16 k-points, spin-polarised): 26 s on 4 vCPUs (Intel Xeon)"}, {"method": "PBEsol", "program": "VASP 6.6.1", "values": {"formation energy": -1.252}}, {"method": "revPBE", "program": "our DFT code", "values": {"formation energy": -1.178}, "vCPU_hours": 0.27, "longest_run": "Our DFT code, revPBE single point (24 atoms, 16 k-points, spin-polarised): 70 s on 4 vCPUs (Intel Xeon)", "notes_on_the_results": {"notes": ["Its formation energy is from fcc Sr (space group Fm-3m, ferromagnetic in revPBE, unlike the real metal), hcp Cd (space group P6_3/mmc), Ge (space group Fd-3m), O₂ molecules and orthorhombic S₈ (space group Fddd)."]}}, {"method": "RPBE", "program": "our DFT code", "values": {"formation energy": -1.177}, "vCPU_hours": 0.24, "longest_run": "Our DFT code, RPBE single point (24 atoms, 16 k-points, spin-polarised): 70 s on 4 vCPUs (Intel Xeon)", "notes_on_the_results": {"notes": ["Its formation energy is from fcc Sr (space group Fm-3m, ferromagnetic in RPBE, unlike the real metal), hcp Cd (space group P6_3/mmc), Ge (space group Fd-3m), O₂ molecules and orthorhombic S₈ (space group Fddd)."]}}], "GGAs with dispersion forces": [{"method": "BEEF-vdW", "program": "VASP 6.6.1", "values": {"formation energy": -1.277}}, {"method": "optB86b-vdW", "program": "VASP 6.6.1", "values": {"formation energy": -1.303}}, {"method": "optB88-vdW", "program": "VASP 6.6.1", "values": {"formation energy": -1.337}}, {"method": "PBE+D3", "program": "our DFT code", "values": {"formation energy": -1.279}, "vCPU_hours": 0.24, "longest_run": "Our DFT code, PBE+D3 single point (24 atoms, 16 k-points, spin-polarised): 70 s on 4 vCPUs (Intel Xeon)"}, {"method": "rev-vdW-DF2", "program": "VASP 6.6.1", "values": {"formation energy": -1.295}}, {"method": "revPBE+D3", "program": "our DFT code", "values": {"formation energy": -1.281}, "vCPU_hours": 0.22, "longest_run": "Our DFT code, revPBE+D3 single point (24 atoms, 16 k-points, spin-polarised): 71 s on 4 vCPUs (Intel Xeon)"}, {"method": "rVV10", "program": "VASP 6.6.1", "values": {"formation energy": -1.286}}, {"method": "vdW-DF-cx", "program": "VASP 6.6.1", "values": {"formation energy": -1.286}}, {"method": "vdW-DF2", "program": "VASP 6.6.1", "values": {"formation energy": -1.342}}, {"method": "vdW-DF3-opt2", "program": "VASP 6.6.1", "values": {"formation energy": -1.299}}], "meta-GGAs": [{"method": "LAK", "program": "VASP 6.6.1", "values": {"formation energy": -1.448}}, {"method": "MS2", "program": "VASP 6.6.1", "values": {"formation energy": -1.332}}, {"method": "revTPSS", "program": "VASP 6.6.1", "notes": ["In our tests this functional took one or more elements, which it isn't run on, to energies that seem too low by over 0.1 eV per atom. A compound could do the same."], "values": {"formation energy": -1.282}}, {"method": "r²SCAN", "program": "our DFT code", "values": {"formation energy": -1.415, "cohesive energy": 4.16}, "vCPU_hours": 0.28, "longest_run": "Our DFT code, r²SCAN single point (24 atoms, 16 k-points, spin-polarised): 81 s on 4 vCPUs (Intel Xeon)", "notes_on_the_results": {"notes": ["Its formation energy is from fcc Sr (space group Fm-3m, ferromagnetic in r²SCAN, unlike the real metal; the moments lower it by about 8 meV per atom), hcp Cd (space group P6_3/mmc), Ge (space group Fd-3m), O₂ molecules and orthorhombic S₈ (space group Fddd)."]}}, {"method": "r²SCAN", "program": "VASP 6.6.1", "values": {"formation energy": -1.414, "cohesive energy": 4.15}, "notes_on_the_results": {"notes": ["Its formation energy is from fcc Sr (space group Fm-3m, ferromagnetic in r²SCAN, unlike the real metal; the moments lower it by about 8 meV per atom), hcp Cd (space group P6_3/mmc), Ge (space group Fd-3m), O₂ molecules and orthorhombic S₈ (space group Fddd)."]}}, {"method": "r²SCAN", "program": "ABINIT 10.8.3", "notes": ["With this program's PAW files, the formation energies of some oxides, nitrides and fluorides lay 0.04 to 0.07 eV per atom from another program's in tests."], "values": {"formation energy": -1.41}, "notes_on_the_results": {"notes": ["Its formation energy is from fcc Sr (space group Fm-3m, ferromagnetic in r²SCAN, unlike the real metal; the moments lower it by about 8 meV per atom), hcp Cd (space group P6_3/mmc), Ge (space group Fd-3m), O₂ molecules and orthorhombic S₈ (space group Fddd)."]}}, {"method": "r²SCAN+D3", "program": "our DFT code", "values": {"formation energy": -1.432}, "vCPU_hours": 0.23, "longest_run": "Our DFT code, r²SCAN+D3 single point (24 atoms, 72 k-points): 32 s on 4 vCPUs (AMD EPYC)", "notes_on_the_results": {"notes": ["Its formation energy is from fcc Sr (space group Fm-3m, ferromagnetic in r²SCAN+D3, unlike the real metal; the moments lower it by about 8 meV per atom), hcp Cd (space group P6_3/mmc), Ge (space group Fd-3m), O₂ molecules and orthorhombic S₈ (space group Fddd)."]}}, {"method": "r²SCAN+D4", "program": "our DFT code", "values": {"formation energy": -1.427}, "vCPU_hours": 0.22, "longest_run": "Our DFT code, r²SCAN+D4 single point (24 atoms, 72 k-points): 33 s on 4 vCPUs (AMD EPYC)", "notes_on_the_results": {"notes": ["Its formation energy is from fcc Sr (space group Fm-3m, ferromagnetic in r²SCAN+D4, unlike the real metal; the moments lower it by about 8 meV per atom), hcp Cd (space group P6_3/mmc), Ge (space group Fd-3m), O₂ molecules and orthorhombic S₈ (space group Fddd)."]}}, {"method": "r²SCAN+rVV10", "program": "our DFT code", "values": {"formation energy": -1.424, "cohesive energy": 4.31}, "vCPU_hours": 0.4, "longest_run": "Our DFT code, r²SCAN+rVV10 single point (24 atoms, 16 k-points, spin-polarised): 83 s on 4 vCPUs (Intel Xeon)", "notes_on_the_results": {"notes": ["Its formation energy is from fcc Sr (space group Fm-3m, ferromagnetic in r²SCAN+rVV10, unlike the real metal; the moments lower it by about 8 meV per atom), hcp Cd (space group P6_3/mmc), Ge (space group Fd-3m), O₂ molecules and orthorhombic S₈ (space group Fddd)."]}}, {"method": "SCAN", "program": "VASP 6.6.1", "values": {"formation energy": -1.393}, "notes_on_the_results": {"notes": ["Its formation energy is from fcc Sr (space group Fm-3m, ferromagnetic in SCAN, unlike the real metal), hcp Cd (space group P6_3/mmc), Ge (space group Fd-3m), O₂ molecules and orthorhombic S₈ (space group Fddd)."]}}], "hybrid functionals": [{"method": "B3LYP", "program": "our DFT code", "values": {"formation energy": -1.397}, "vCPU_hours": 1.2, "longest_run": "Our DFT code, r²SCAN single point (24 atoms, 16 k-points, spin-polarised): 81 s on 4 vCPUs (Intel Xeon)"}, {"method": "HSE06", "program": "our DFT code", "values": {"formation energy": -1.347}, "vCPU_hours": 0.87, "longest_run": "Our DFT code, r²SCAN single point (24 atoms, 16 k-points, spin-polarised): 81 s on 4 vCPUs (Intel Xeon)", "notes_on_the_results": {"notes": ["Its formation energy is from fcc Sr (space group Fm-3m, ferromagnetic in the lowest state that our search found in HSE06, unlike the real metal; the moments lower it by about 5 meV per atom), hcp Cd (space group P6_3/mmc), Ge (space group Fd-3m), O₂ molecules and orthorhombic S₈ (space group Fddd)."]}}, {"method": "HSE06", "program": "VASP 6.6.1", "values": {"formation energy": -1.342}}, {"method": "HSE06+D3", "program": "our DFT code", "values": {"formation energy": -1.401}, "vCPU_hours": 1.0, "longest_run": "Our DFT code, HSE06+D3 relaxation (24 atoms, 8 k-points, 5 steps): 91 s on 16 vCPUs (AMD EPYC)", "notes_on_the_results": {"notes": ["Its formation energy is from fcc Sr (space group Fm-3m, ferromagnetic in the lowest state that our search found in HSE06+D3, unlike the real metal; the moments lower it by about 5 meV per atom), hcp Cd (space group P6_3/mmc), Ge (space group Fd-3m), O₂ molecules and orthorhombic S₈ (space group Fddd)."]}}, {"method": "HSEsol", "program": "our DFT code", "values": {"formation energy": -1.369}, "vCPU_hours": 2.6, "longest_run": "Our DFT code, HSEsol relaxation (24 atoms, 8 k-points, 7 steps): 7.4 min on 16 vCPUs (AMD EPYC)", "notes_on_the_results": {"notes": ["Its formation energy is from fcc Sr (space group Fm-3m, ferromagnetic in the lowest state that our search found in HSEsol, unlike the real metal), hcp Cd (space group P6_3/mmc), Ge (space group Fd-3m), O₂ molecules and orthorhombic S₈ (space group Fddd)."]}}, {"method": "PBE0", "program": "our DFT code", "values": {"formation energy": -1.361}, "vCPU_hours": 1.1, "longest_run": "Our DFT code, PBE0 single point with band energies (24 atoms, 16 k-points, bands at 2 k-points): 89 s on 16 vCPUs (AMD EPYC)"}, {"method": "r²SCAN0", "program": "our DFT code", "values": {"formation energy": -1.472}, "vCPU_hours": 0.98, "longest_run": "Our DFT code, r²SCAN0 relaxation (24 atoms, 8 k-points, 5 steps): 1.7 min on 16 vCPUs (Intel Xeon)", "notes_on_the_results": {"notes": ["Its formation energy is from fcc Sr (space group Fm-3m, ferromagnetic in the lowest state that our search found in r²SCAN0, unlike the real metal), hcp Cd (space group P6_3/mmc), Ge (space group Fd-3m), O₂ molecules and orthorhombic S₈ (space group Fddd)."]}}, {"method": "r²SCANh", "program": "our DFT code", "values": {"formation energy": -1.439}, "vCPU_hours": 0.74, "longest_run": "Our DFT code, r²SCAN single point (24 atoms, 16 k-points, spin-polarised): 81 s on 4 vCPUs (Intel Xeon)", "notes_on_the_results": {"notes": ["Its formation energy is from fcc Sr (space group Fm-3m, ferromagnetic in the lowest state that our search found in r²SCANh, unlike the real metal; the moments lower it by about 15 meV per atom), hcp Cd (space group P6_3/mmc), Ge (space group Fd-3m), O₂ molecules and orthorhombic S₈ (space group Fddd)."]}}]}, "without_a_value": [{"methods": ["AM05 in VASP"], "why": "It ran, and gave no value of this that we count. Its report says: Elemental O couldn't be calculated in AM05, so there is no formation energy."}, {"methods": ["r²SCAN-L in VASP"], "why": "Our set-up doesn't run it."}, {"methods": ["OFR2 in VASP"], "why": "Our set-up doesn't run it."}]}